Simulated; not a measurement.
{"formula": "SrBiO3", "space_group": "P2_1/c", "property": "core-level shift in X-ray photoemission", "of": {"line": "O 1s", "reference": "IrO₂, in space group 136"}, "method": {"name": "r²SCAN without spin–orbit coupling, with a core electron taken out of one atom in a supercell of 40 atoms, and the valence electrons relaxed (ΔSCF). Our own script subtracts the reference crystal's result", "program": "VASP 6.6.1, with our DFT code and pydefect 0.10.1 for a charged supercell's images", "known_error": "In our tests on 16 lines of oxides with a gap, 11 shifts were 0.4 to 1.5 eV above the measured ones, by 1.1 on average, and the others, which were Ti's and those of the narrow-gap Bi₂O₂Se, were up to 0.8 below them."}, "notes": ["The hole leaves the supercell charged. The screening part includes a correction of +0.35 eV for its periodic images, with the electrons' permittivity of 6.8 to 7.2 that our DFT code gives in r²SCAN.", "Counted from the valence band's top, as the known error's measurements of such crystals are too, a shift tells as much of that top as of the atom's charge. Counted from the Fermi level, as most spectra are, the line would lie higher by up to that top's real distance from the conduction band. The top is r²SCAN's, whose error differs between kinds of state, so a small shift between two crystals with unlike tops may be the functional's.", "The sites of O are numbered as the structure lists them, and a value without a site is the mean over its atoms.", "A positive shift is a higher binding energy than the reference's. The initial-state part is from the level's depth in the ground state, and the screening part is positive where the hole is screened less well than in the reference. Satellites, vibrations and surfaces are left out.", "The level's depth is from the crystal's own cell, and the screening part from two runs of the supercell with the same settings, with the hole and without. There the hole's atom is a species of its own, and the others may have softer PAW files.", "The reference was calculated at its measured structure.", "The remaining notes are on the crystal's structure and ground state.", "With spin–orbit coupling a gap in r²SCAN is usually too narrow, so it needn't be nearer the real one than the gap without."], "caution": "The crystal's structure or ground state is in some doubt; see the notes after the results.", "values": {"binding_energy_from_the_valence_band_top_eV": 528.38, "binding_energy_shift_eV": -1.62, "initial_state_part_eV": -2.37, "screening_part_eV": 0.75, "binding_energy_from_the_valence_band_top_by_site_eV": {"O1": 528.35, "O2": 528.42, "O3": 528.37}, "binding_energy_shift_by_site_eV": {"O1": -1.65, "O2": -1.58, "O3": -1.63}, "initial_state_part_by_site_eV": {"O1": -2.37, "O2": -2.33, "O3": -2.4}, "screening_part_by_site_eV": {"O1": 0.72, "O2": 0.75, "O3": 0.76}, "counted_from": "the valence band's top", "reference_counted_from": "the Fermi level"}, "structure": {"cell": {"a": 5.948, "b": 6.128, "c": 10.362, "beta": 124.94}, "sites": [["Sr", "4e", 0.2365, 0.0502, 0.7507], ["Bi", "2a", 0, 0, 0], ["Bi", "2d", 0.5, 0, 0.5], ["O", "4e", 0.1298, 0.2154, 0.4413], ["O", "4e", 0.2344, 0.6932, 0.4476], ["O", "4e", 0.3419, 0.0417, 0.2376]], "relaxed_in": "r²SCAN", "starting_structure": "a measured one from the Crystallography Open Database"}, "ground_state": {"method": "r²SCAN", "program": "our DFT code", "energy_above_hull_meV_per_atom": 0, "magnetic_order": "none"}, "notes_on_the_results": {"notes": ["The remaining notes are on the crystal's structure and ground state.", "Learned potentials relaxed some other structures of this formula and put them higher, and DFT didn't calculate them, so one may still be lower.", "At its size, the gap in r²SCAN is typically 20 to 40% too narrow, by our tests, and can be under half the real one."]}, "run_times": {"this_property": ["Our DFT code, r²SCAN DFPT permittivity and Born charges with their ground state (20 atoms, 96 k-points, 800-point k-mesh for the field's response in a reduced basis): 4.6 min on 16 vCPUs (AMD EPYC).", "pydefect, image-charge correction: 1 s on 4 vCPUs (Intel Xeon).", "Its runs, timed or not, include those on its reference."]}}